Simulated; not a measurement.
{"formula": "Zr3NbFe8", "space_group": "R3m", "property": "relaxed structure and formation energy", "method": {"name": "r²SCAN", "program": "dft", "known_error": "On magnetic metals in our tests, it missed measured formation enthalpies by 0.08 eV per atom and volumes by 2% on average. Its competing phases and elements may have used any of our builds. Put on one zero, their energies agreed within 0.13 meV per atom in nine of ten, but about one magnetic run in fifty ended in another state."}, "notes": ["A learned potential took the relaxation's first steps, and DFT finished it. No distortion of lower symmetry was looked for, except any that an order of spins or orbitals brings, so the crystal may be unstable against one.", "The hull is built from a list of measured and predicted phases of these elements, in the same method. Most of those were relaxed by a learned potential and then loosely by DFT, which in a few left the potential's cell as it was.", "In our tests the cohesive energies of 22 transition metals missed by 0.4 eV per atom on average, and a compound carries its elements' errors in proportion.", "The states at the Fermi level are averaged over about 0.1 eV.", "A label such as Zr1 counts that element's sites, in the structure's order.", "The formation energy is relative to ω-Zr (lower in r²SCAN than its usual form), bcc Nb and ferromagnetic bcc Fe.", "Our list of phases has no other structure of this formula, so none was compared.", "r²SCAN puts the magnetic metals Cr, Fe and Co too low in energy beside many of their compounds, so one that has been made can seem unstable, most of all where that element is among its competing phases. In our tests, the formation energies of CoSb, Co₂P, Zr₂Co, HfCo₂, FeGe, FeSi and Cr₃Si lay about 0.1 to 0.2 eV per atom above measured ones, but those of Pt's alloys with Cr or Fe (CrPt₃, FePt, FePt₃ and Fe₃Pt) lay about as far below.", "r²SCAN can give a metal moments that are too large, or that the real one lacks, and can choose the wrong order."], "values": {"formation_energy_eV_per_atom": -0.143, "energy_above_hull_meV_per_atom": 15, "cohesive_energy_eV_per_atom": 5.21, "band_gap_eV": 0.0, "states_at_fermi_level_per_eV_per_atom": 0.68, "unenhanced_sommerfeld_coefficient_mJ_per_K2_per_mol_of_atoms": 1.59, "density_g_per_cm3": 7.71, "volume_Å3_per_atom": 14.59, "magnetic_order": "ferrimagnetic", "kind_of_order_is_decided_in_this_method": true, "net_moment_μB_per_formula_unit": 14.64, "dimensions_of_bonding": 3, "is_polar": true, "nearest_neighbours_Å": {"Fe–Fe": 2.47, "Zr–Fe": 2.88, "Nb–Fe": 2.9}, "neighbours": {"Zr1": "12 Fe (3 at 2.88, 3 at 2.92 and 6 at 2.93 Å), 3 Nb at 3.04 Å and 1 Zr at 3.07 Å", "Zr2": "12 Fe (3 at 2.92, 6 at 2.93 and 3 at 2.94 Å) and 4 Zr (3 at 3.06 and 1 at 3.07 Å)", "Zr3": "12 Fe (6 at 2.92, 3 at 2.93 and 3 at 2.97 Å), 1 Nb at 3.03 Å and 3 Zr at 3.06 Å", "Nb": "12 Fe (3 at 2.90, 6 at 2.91 and 3 at 2.92 Å) and 4 Zr (1 at 3.03 and 3 at 3.04 Å)", "Fe1": "6 Fe (3 at 2.47 and 3 at 2.48 Å), 3 Zr at 2.92 Å and 3 Nb at 2.92 Å [icosahedron]", "Fe2": "6 Fe at 2.51 Å and 6 Zr (3 at 2.92 and 3 at 2.93 Å) [icosahedron]", "Fe3": "6 Fe at 2.48 to 2.51 Å, 1 Nb at 2.90 Å and 5 Zr (4 at 2.93 and 1 at 2.97 Å) [icosahedron]", "Fe4": "6 Fe (1 at 2.47, 4 at 2.49 and 1 at 2.51 Å), 4 Zr (1 at 2.88, 2 at 2.92 and 1 at 2.94 Å) and 2 Nb at 2.91 Å [icosahedron]"}, "lowest_mixture_of_other_formulas": [{"formula": "ZrFe2", "space_group": "Fd-3m", "share_of_atoms": 0.681, "formation_energy_eV_per_atom": -0.199, "structure_is_from": "the Materials Project"}, {"formula": "Nb6Fe7", "space_group": "R-3m", "share_of_atoms": 0.181, "formation_energy_eV_per_atom": -0.033, "structure_is_from": "the Materials Project"}, {"formula": "ZrFe5", "space_group": "F-43m", "share_of_atoms": 0.139, "formation_energy_eV_per_atom": -0.113, "structure_is_by_analogy": true}], "energy_above_that_mixture_meV_per_atom": 15}, "structure": {"cell": {"a": 4.984, "c": 24.422}, "sites": [["Zr", "3a", 0, 0, 0], ["Zr", "3a", 0, 0, 0.1259], ["Zr", "3a", 0, 0, 0.5022], ["Nb", "3a", 0, 0, 0.6263], ["Fe", "3a", 0, 0, 0.3134], ["Fe", "3a", 0, 0, 0.8136], ["Fe", "9b", 0.1669, 0.8331, 0.3961], ["Fe", "9b", 0.1666, 0.8334, 0.8977]], "relaxed_in": "r²SCAN", "before_relaxation": {"source": "a calculated one from the Alexandria database", "space_group": "R3m", "cell": {"a": 4.938, "c": 24.208}, "sites": [["Zr", "3a", 0, 0, 0], ["Zr", "3a", 0, 0, 0.126], ["Zr", "3a", 0, 0, 0.5022], ["Nb", "3a", 0, 0, 0.6262], ["Fe", "3a", 0, 0, 0.3134], ["Fe", "3a", 0, 0, 0.8137], ["Fe", "9b", 0.1672, 0.8328, 0.396], ["Fe", "9b", 0.1665, 0.8335, 0.898]]}}, "notes_on_the_results": {"notes": ["The relaxed crystal is itself among the listed phases, one from Alexandria."]}, "run_times": {"relaxation_and_ground_state": ["The learned potential PET-OMat, first guess at the structure, which DFT may not use (12 atoms): 8 s on 4 vCPUs (Intel Xeon).", "r²SCAN single point, 2 runs (12 atoms, spin-polarised): 43 s (64 k-points) and 62 s (196 k-points, light settings) on 4 vCPUs (AMD EPYC).", "r²SCAN relaxation, 4 runs (spin-polarised): from 21 s (12 atoms, 256 k-points, 5 steps) to 45 s (24 atoms, 128 k-points, 7 steps) on 16 vCPUs (AMD EPYC), summing to 2.1 min.", "r²SCAN single point, 10 runs (12 atoms, light settings): from 16 s (196 k-points) to 44 s (196 k-points, spin-polarised) on 4 vCPUs (AMD EPYC), summing to 5.0 min.", "r²SCAN single point, 14 runs (spin-polarised): from 18 s (24 atoms, 98 k-points, light settings) to 45 s (24 atoms, 128 k-points, light settings) on 16 vCPUs (AMD EPYC), summing to 6.6 min.", "r²SCAN single point with band energies (12 atoms, 500 k-points, bands at 150 k-points, spin-polarised): 37 s on 16 vCPUs (AMD EPYC).", "Together these used 3.0 vCPU-hours."]}}